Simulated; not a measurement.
{"property": "capture of carriers at a defect's level", "host": "silicon", "formula": "Si", "space_group": "Fd-3m", "defect": "Pt on a site of Si next to an interstitial Li", "symbol": "Pt_Si–Li_i", "level": "(+1/0)", "series": ["Capture at the levels of Pt_Si–Li_i in silicon", "Capture at the (+1/0) level of Pt_Si in silicon, alone and with a neighbouring defect", "Capture at the (+1/0) level of Li_i in silicon, alone and with a neighbouring defect"], "method": "Every value is calculated by DFT, and not measured, in our plane-wave PAW DFT code. Each is under its method's name: the screened hybrid HSE06; DD-r²SCAN, which is r²SCAN with a share of 1/ε∞ = 0.089 of unscreened exact exchange; the middle-range hybrid HISS; or plain r²SCAN, whose gap is too narrow. The cell has 216 sites, on r²SCAN's lattice, with a shifted 2×2×2 k-mesh and smooth cutoffs centred on 330 eV (HSE06 and HISS) and 570 eV (DD-r²SCAN and r²SCAN). Each charge's start came from a search of many sites, shapes and spins in r²SCAN and HSE06, on an earlier build. HSE06 relaxed those starts. To find two states that a downhill path joins, one charge's structure is then given the other charge and relaxed. Each method relaxed both states at those spins, and followed each along the line through the minima, with closed shells kept unpolarised. Lower electronic states were searched for at both minima's structures, and not at the other points. The points take a looser SCF tolerance than the default, which moved a test's energy by under 0.2 meV. Where the carrier leaves its orbital on the defect, the difference of the two curves is extended as a straight line. Levels have Kumagai and Oba's correction (Phys. Rev. B 89, 195205), and count from that method's own band edges. Cross-sections follow Alkauskas, Yan and Van de Walle (Phys. Rev. B 90, 075202), on each method's anharmonic curves. All take HSE06's electron–phonon coupling with the bands within 26 meV of the edge, uncorrected for the cell's charge, and a point charge's Sommerfeld factor at HSE06's harmonic mean mass. That analysis is by our own code. There is no spin–orbit coupling, dispersion term, vibrational entropy or narrowing of the gap by vibrations.", "lab_check": {"result": "This kind missed most of the marks that were set before it was compared with measurements. Only its levels passed. The figures are HSE06's, mostly for Si, Ge and GaN, and no gate oxide or silicon nitride was checked.", "levels": "Passed in HSE06 and DD-r²SCAN, and missed in the other two. 55 of 57 were found, and missed by 0.13 eV on average (10% of the gap), and by up to 0.67. DD-r²SCAN's missed by 0.13, HISS's by 0.18 and r²SCAN's by 0.28. Differences within a host missed by 0.14 eV, which is 90% of their mean size, though those over 0.2 eV had the right sign in 93% of pairs. The only three in oxides (Ga₂O₃ and ZnO) were all about 0.4 eV too shallow (34 to 71% of their depth). HSE06's gaps of GaN and AlN are 8% too narrow, and the other hybrids' 5 to 16% too wide. Oxides' gaps may be further off.", "relaxation_energies": "Missed. 20 were too large by 0.17 eV on average (53% of the measured mean), as an offset and not a factor, and the other hybrids' were larger still. In GaN about 0.07 eV of that comes from how the measured ones are defined. Changes within a host were good to 28%, and those over 0.1 eV had the right sign in 96% of pairs. Ten phonon energies were 37% too low, largely as they leave out the ions beyond the cell.", "light": "Missed. All 16 energies were too low, by 0.45 eV on average (17%; DD-r²SCAN's missed by 12% and HISS's by 11%) and by up to 1.3 in ZnO, though changes over 0.2 eV within a host all had the right sign. Ten widths in GaN were within 11% on average, but their order was unreliable.", "cross_sections": "Missed badly. 30 of 44 got a value. The 16 that release under three times their relaxation energy were off by a median factor of 10, and by up to 10⁵. The other 14 were off by a median factor of about 6,000, and by up to 10¹⁰ or more, nearly all too low, as were all 7 at attractive centres.", "barriers": "Missed. The cross-sections' own had a value for only 11, which missed by 0.02 eV on average, or as much as their size. Of the 16 classical barriers on the curves, 8 were under 0.1 eV, and the rest were 0.12 to 2.3 eV. So a high barrier or a small cross-section here doesn't show that the real capture is slow."}, "known_error": "A random sample, of 69 levels of 25 defects, was repeated in HSE06 in a cell about twice as large, at one k-point. In gaps over 2 eV the levels moved by 0.3% of the gap on average, the relaxation energies by 1.5% of their mean and the barriers by 5% of theirs. In narrower gaps those were 1.3%, 7% and 27%, the last mostly in a few cases. Cross-sections typically moved under twofold, but at worst by over 10⁵ (in Ge). By the later, fuller set of those repeats, about one in nine distances between the minima, and one in seven Huang–Rhys factors, moved by 10% or more. Searching 26 crossings in all coordinates changed their barriers by about 20% of their mean, and lowered 5 by over 0.1 eV. In a small cell, VASP's HSE06 repeated 172 sums of the two relaxation energies to 0.3% of their mean in the wider gaps, and to 0.5% in the narrower. In one more it ended in another electronic state, and was 55% higher. A barrier that rests on an extended curve is rough. Searching 61 defects again, with three times the random moves, found a lower state at 7 of their 183 stable charges (4%).", "definitions": "Q is the mass-weighted distance along the straight line from the higher charge's minimum (x = 0) to the lower's (x = 1). A charge's relaxation energy is its energy at the other's structure above its own minimum. Its phonon energy is from the cell's curvature along Q about that minimum, and its Huang–Rhys factor counts the phonons in its relaxation. A barrier on the curves is the least classical energy at which the two states meet, with the carrier at its band's edge. Tunnelling or a crossing off the line can make a real activation energy far lower, and a repulsive centre's field adds to it. Marcus's is (released − λ)²/4λ, for the mean relaxation energy λ, where the two are within twofold. A capture is inverted if it releases more than the final charge's relaxation energy. Light's energies are vertical ones, between the level and that band's edge. They're given where they lie in the gap and both charges keep the carrier on the defect, and don't show that it glows. A width is at half height, for a Gaussian. It takes one vibration along the line for all those in the cell, and so is narrower than they would give wherever soft and stiff ones both take part. A cross-section is for direct capture by many phonons alone, into one final structure, and is the coefficient over √(3kT/m), with the density-of-states mass. It leaves out capture through excited or hydrogen-like states, other vibrations, Auger capture and light, so a real one can be far larger. The carrier is taken to be in its band, though many oxides trap holes by themselves. A host's atom between the sites, with an empty site beside it, has sometimes just swung aside by about 1 Å, with its bonds whole. A small v is a vacancy.", "notes_with_values_in_HSE06_unless_they_name_another_method": ["Some of these results are doubtful; see the notes after them."], "band_gap_eV": {"HSE06": 1.14, "DD-r²SCAN": 1.15, "HISS": 1.42, "r²SCAN": 0.77}, "level_above_valence_band_eV": {"HSE06": 0.5, "DD-r²SCAN": 0.48, "HISS": 0.62, "r²SCAN": 0.32}, "distance_between_the_minima_u½Å": {"HSE06": 1.5, "DD-r²SCAN": 1.49, "HISS": 1.56, "r²SCAN": 1.36}, "longest_move_of_an_atom_Å": {"HSE06": 0.09, "DD-r²SCAN": 0.09, "HISS": 0.09, "r²SCAN": 0.08}, "states": [{"charge": 1, "net_spin_μB": 0, "structure_in_HSE06": "One Li lies between the sites, with 9 Si at 2.43 to 2.79 Å and 1 Pt at 2.51 Å. One Pt lies on a 4-fold site of Si, with 4 Si at 2.34 to 2.37 Å and 1 Li at 2.51 Å. Those two atoms are 2.51 Å apart.", "relaxation_energy_eV": {"HSE06": 0.1, "DD-r²SCAN": 0.1, "HISS": 0.12, "r²SCAN": 0.08}, "phonon_energy_meV": {"HSE06": 20, "DD-r²SCAN": 19, "HISS": 20, "r²SCAN": 19}, "Huang_Rhys_factor": {"HSE06": 5.2, "DD-r²SCAN": 5.0, "HISS": 5.8, "r²SCAN": 4.1}}, {"charge": 0, "net_spin_μB": 1, "structure_in_HSE06": "One Li lies between the sites, with 9 Si at 2.43 to 2.74 Å and 1 Pt at 2.48 Å. One Pt lies on a 4-fold site of Si, with 4 Si at 2.33 to 2.36 Å and 1 Li at 2.48 Å. Those two atoms are 2.48 Å apart.", "relaxation_energy_eV": {"HSE06": 0.1, "DD-r²SCAN": 0.09, "HISS": 0.11, "r²SCAN": 0.08}, "phonon_energy_meV": {"HSE06": 19, "DD-r²SCAN": 19, "HISS": 20, "r²SCAN": 19}, "Huang_Rhys_factor": {"HSE06": 5.1, "DD-r²SCAN": 5.0, "HISS": 5.7, "r²SCAN": 4.1}}], "electron_capture": {"reaction": "Pt_Si–Li_i(+1) + e⁻ → Pt_Si–Li_i(0)", "centre": "attractive", "energy_released_eV": {"HSE06": 0.64, "DD-r²SCAN": 0.67, "HISS": 0.8, "r²SCAN": 0.45}, "barrier_rests_on_an_extended_curve_in": "HSE06, DD-r²SCAN, HISS and r²SCAN", "barrier_on_the_curves_eV": {"HSE06": 0.81, "DD-r²SCAN": 1.11, "HISS": 1.15, "r²SCAN": 0.54}, "Marcus's_barrier_eV": {"HSE06": 0.73, "DD-r²SCAN": 0.88, "HISS": 1.02, "r²SCAN": 0.45}, "emitted_light_eV": {"HSE06": 0.54, "DD-r²SCAN": 0.58, "HISS": 0.69, "r²SCAN": 0.37}, "its_width_at_0_K_eV": {"HSE06": 0.1, "DD-r²SCAN": 0.09, "HISS": 0.11, "r²SCAN": 0.08}, "absorbed_light_that_frees_the_carrier_eV": {"HSE06": 0.74, "DD-r²SCAN": 0.77, "HISS": 0.92, "r²SCAN": 0.53}, "doubts_on_the_cross_section": "In HSE06 the capture releases over three times its relaxation energy, where one vibration gives far too little, and other routes usually take over. An attractive centre often captures much faster through its hydrogen-like states.", "direct_multiphonon_cross_section_at_300_K_cm²": {"HSE06": 2e-23, "DD-r²SCAN": "under 1e-24", "HISS": "under 1e-24", "r²SCAN": 1.7e-20}, "in_HSE06": {"coupling_eV_per_u½Å": 0.0049, "coupling_taken_at": "Pt_Si–Li_i(0)", "Sommerfeld_factor_at_300_K": 7.4, "coefficient_at_300_K_cm³_per_s": 4.1e-16, "cross_section_cm²": {"150 K": "under 1e-24", "450 K": 1.5e-21}, "its_activation_energy_near_300_K_eV": 0.28}}, "hole_capture": {"reaction": "Pt_Si–Li_i(0) + h⁺ → Pt_Si–Li_i(+1)", "centre": "neutral", "energy_released_eV": {"HSE06": 0.5, "DD-r²SCAN": 0.48, "HISS": 0.62, "r²SCAN": 0.32}, "barrier_rests_on_an_extended_curve_in": "DD-r²SCAN and r²SCAN", "barrier_on_the_curves_eV": {"HSE06": "not found, as too few points count", "DD-r²SCAN": "0.3 to 0.6, by where the extension begins", "HISS": "not found, as too few points count", "r²SCAN": 0.19}, "Marcus's_barrier_eV": {"HSE06": 0.4, "DD-r²SCAN": 0.39, "HISS": 0.55, "r²SCAN": 0.2}, "emitted_light_eV": {"HSE06": 0.4, "DD-r²SCAN": 0.38, "HISS": 0.5, "r²SCAN": 0.24}, "its_width_at_0_K_eV": {"HSE06": 0.1, "DD-r²SCAN": 0.1, "HISS": 0.12, "r²SCAN": 0.09}, "absorbed_light_that_frees_the_carrier_eV": {"HSE06": 0.6, "DD-r²SCAN": 0.57, "HISS": 0.73, "r²SCAN": 0.4}, "direct_multiphonon_cross_section_at_300_K_cm²": {"r²SCAN": 8.1e-17}, "in_HSE06": {"coupling_eV_per_u½Å": 0.015, "coupling_taken_at": "Pt_Si–Li_i(+1)", "Sommerfeld_factor_at_300_K": 1.0}}, "agreement_between_methods": {"the_level_lies": {"in the gap's lower half": "HSE06, DD-r²SCAN, HISS and r²SCAN"}, "the_electron's_capture_is": {"inverted": "HSE06, DD-r²SCAN, HISS and r²SCAN"}, "the_hole's_capture_is": {"inverted": "HSE06, DD-r²SCAN, HISS and r²SCAN"}, "range_of_λ_among_the_hybrids_as_percent_of_its_mean": 20}, "atoms_in_HSE06": {"orbital_that_takes_the_carrier": "By Löwdin's projections at x = 0.5 and one k-point, which can make like atoms differ, it has 23% on Si4 (mostly p), 17% on Pt1 (mostly d) and 16% on Si3 (mostly p), and 9% on the half of the atoms that is furthest from the defect.", "bonds_and_near_distances_that_change_most_Å_from_+1_to_0": ["Si10–Li1 2.792 → 2.740", "Si4–Si12 2.378 → 2.341", "Si3–Si11 2.378 → 2.341", "Li1–Pt1 2.513 → 2.481", "Si14–Si12 2.382 → 2.355", "Si11–Si13 2.382 → 2.355"], "columns": "atom | place at x = 0, in Å from the defect's middle | move to x = 1, in Å | moments at x = 0 and 1, in μB", "nearest_atoms": ["Pt1 | 0.71 0.76 -0.71 | 0.02 -0.05 -0.02 | 0.00 0.26", "Li1 | -0.71 -0.76 0.71 | 0.03 -0.03 -0.03 | 0.00 0.01", "Si1 | 2.20 1.78 -2.19 | -0.01 0.02 0.01 | 0.00 0.03", "Si2 | -0.78 1.83 0.78 | 0.04 -0.03 -0.04 | 0.00 0.02", "Si3 | -0.56 -0.75 -2.02 | -0.06 0.05 -0.03 | 0.00 0.12", "Si4 | 2.03 -0.75 0.56 | 0.03 0.05 0.07 | 0.00 0.11", "Si5 | 0.75 -2.19 2.03 | 0.03 0.01 0.01 | 0.00 0.01", "Si6 | -2.03 -2.19 -0.75 | -0.01 0.01 -0.03 | 0.00 0.01", "Si7 | -2.17 0.57 2.17 | 0.03 0.00 -0.02 | 0.00 0.00", "Si8 | -0.67 -0.83 3.41 | 0.01 0.00 -0.01 | 0.00 0.00", "Si9 | -3.41 -0.83 0.67 | 0.01 0.00 -0.01 | 0.00 0.00", "Si10 | -0.65 -3.56 0.65 | 0.01 0.02 -0.01 | 0.00 0.00", "Si11 | -1.98 0.57 -3.41 | -0.05 -0.02 -0.04 | 0.00 0.04", "Si12 | 3.41 0.57 1.98 | 0.04 -0.02 0.05 | 0.00 0.04", "Si13 | -3.34 -0.82 -4.78 | -0.04 0.00 -0.03 | 0.00 0.03", "Si14 | 4.78 -0.82 3.34 | 0.03 0.00 0.04 | 0.00 0.03"]}, "curves_in_HSE06": {"columns": "x | Q in u½Å | the cell's energy in eV above its own minimum, of Pt_Si–Li_i(+1) | of Pt_Si–Li_i(0). Brackets mark a point that the curve leaves out, as one charge's electrons are changing their state there or before it, and a dash one that wasn't obtained.", "points": ["-5.01 | -7.53 | 2.578 | –", "-3.64 | -5.48 | 1.392 | –", "-2.39 | -3.59 | 0.601 | –", "-1.17 | -1.75 | 0.143 | (0.291)", "0.00 | 0.00 | 0.000 | 0.097", "0.25 | 0.38 | 0.007 | 0.054", "0.50 | 0.75 | 0.026 | 0.024", "0.75 | 1.13 | 0.058 | 0.006", "1.00 | 1.50 | 0.102 | 0.000", "2.19 | 3.30 | 0.477 | 0.140", "3.47 | 5.22 | (0.971) | (0.539)", "6.23 | 9.37 | – | (2.115)"]}, "host_crystal": {"primitive_cell_Å": ["0.0000 2.7221 -2.7221", "-2.7221 -2.7221 0.0000", "0.0000 2.7221 2.7221"], "supercell_matrix": [[-3, -6, -3], [-3, 0, 3], [-3, 0, -3]], "nearest_image_Å": 16.3, "means_over_directions_in_HSE06": {"optical_permittivity": 11.22, "static_permittivity": 11.2}, "masses_of_one_band_and_valley_in_HSE06": {"electron": {"density_of_states": 0.32, "harmonic_mean": 0.26}, "hole": {"density_of_states": 0.57, "harmonic_mean": 0.22}}}, "notes_on_the_results": {"notes_with_values_in_HSE06_unless_they_name_another_method": ["In the search for starts Pt_Si–Li_i(+1) had another spin within 0.1 eV, so its spin is undecided.", "In the search for starts Pt_Si–Li_i(0) had another spin within 0.1 eV, so its spin is undecided.", "In DD-r²SCAN the range of the hole's barrier includes an extension from a point at which two orbitals seem to mix, which tends to be too high."]}, "run_times": ["HSE06 relaxation and search for lower electronic states in our DFT code, 3 runs (217 atoms): 33 to 86 s each on one H100.", "HSE06 in our DFT code: both charges' relaxations, the points of both curves, and the searches for lower electronic states (217 atoms): 391 s on one H100.", "HSE06 relaxation of the perfect supercell, and band edges in the primitive cell, in our DFT code (216 atoms): 14 s on one H100.", "HSE06 electron–phonon couplings with the band edges in our DFT code (217 atoms): 272 s on one H100.", "DD-r²SCAN in our DFT code: both charges' relaxations, the points of both curves, and the searches for lower electronic states (217 atoms): 1,227 s on one H100.", "DD-r²SCAN relaxation of the perfect supercell, and band edges in the primitive cell, in our DFT code (216 atoms): 26 s on one H200.", "HISS in our DFT code: both charges' relaxations, the points of both curves, and the searches for lower electronic states (217 atoms): 402 s on one H100.", "HISS relaxation of the perfect supercell, and band edges in the primitive cell, in our DFT code (216 atoms): 37 s on one H200.", "r²SCAN in our DFT code: both charges' relaxations, the points of both curves, and the searches for lower electronic states (217 atoms): 5,527 s on 32 vCPUs (AMD EPYC 9755).", "r²SCAN relaxation of the perfect supercell, and band edges in the primitive cell, in our DFT code (216 atoms): 57 s on 32 vCPUs (AMD EPYC)."]}